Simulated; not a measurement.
{"formula": "Tl2PbTa2O7", "space_group": "I4/mmm", "property": "relaxed structure and formation energy", "method": {"name": "r²SCAN", "program": "dft", "known_error": "On oxides and halides in our tests, it missed measured formation enthalpies by 0.07 eV per atom and volumes by 1% on average. Its competing phases and elements may have used any of our builds. Put on one zero, their energies agreed within 0.13 meV per atom in nine of ten, but about one magnetic run in fifty ended in another state."}, "notes": ["A learned potential took the relaxation's first steps, and DFT finished it. No distortion of lower symmetry was looked for, except any that an order of spins or orbitals brings, so the crystal may be unstable against one.", "The values with spin–orbit coupling rest on a further run, with no atom moved. All the others leave it out. In our tests on four compounds of Pb, formation energies lay 0.12 eV per atom below measured enthalpies on average without the coupling, and 0.03 below with it.", "The hull is built from a list of measured and predicted phases of these elements, in the same method. Most of those were relaxed by a learned potential and then loosely by DFT, which in a few left the potential's cell as it was.", "In our tests the cohesive energies of 22 transition metals missed by 0.4 eV per atom on average, and a compound carries its elements' errors in proportion.", "Without spin–orbit coupling, which lowers free atoms of Tl, Pb, Bi and Po, the cohesive energy is too high.", "A label such as O1 counts that element's sites, in the structure's order.", "The formation energy is relative to hcp Tl, fcc Pb, bcc Ta and O₂ molecules.", "Our list of phases has no other structure of this formula, so none was compared.", "The gap in r²SCAN is typically 20 to 30% too narrow, by our tests."], "structure": {"cell": {"a": 3.977, "c": 23.219}, "sites": [["Tl", "4e", 0, 0, 0.1951], ["Pb", "2a", 0, 0, 0], ["Ta", "4e", 0, 0, 0.4081], ["O", "2b", 0, 0, 0.5], ["O", "4e", 0, 0, 0.3281], ["O", "8g", 0, 0.5, 0.0843]], "relaxed_in": "r²SCAN", "before_relaxation": {"source": "a calculated one, made by putting other elements into a structure from the Materials Project or the Crystallography Open Database and relaxing it with the learned potential PET-OMat", "space_group": "I4/mmm", "cell": {"a": 4.007, "c": 23.755}, "sites": [["Tl", "4e", 0, 0, 0.1936], ["Pb", "2a", 0, 0, 0], ["Ta", "4e", 0, 0, 0.4092], ["O", "2b", 0, 0, 0.5], ["O", "4e", 0, 0, 0.3301], ["O", "8g", 0, 0.5, 0.0834]]}}, "values": {"formation_energy_eV_per_atom": -2.261, "energy_above_hull_meV_per_atom": 20, "cohesive_energy_eV_per_atom": 5.83, "band_gap_eV": 2.31, "gap_is_direct": false, "least_direct_gap_eV": 2.93, "density_g_per_cm3": 9.86, "volume_Å3_per_atom": 15.3, "magnetic_order": "none", "formation_energy_with_spin_orbit_eV_per_atom": -2.199, "band_gap_with_spin_orbit_eV": 2.28, "least_direct_gap_with_spin_orbit_eV": 2.81, "dimensions_of_bonding": 3, "is_polar": false, "nearest_neighbours_Å": {"Ta–O": 1.86, "Pb–O": 2.79, "Tl–O": 2.86}, "neighbours": {"Tl": "9 O (4 at 2.86, 1 at 3.09 and 4 at 3.25 Å)", "Pb": "12 O (8 at 2.79 and 4 at 2.81 Å) [PbO₁₂ cuboctahedron]", "Ta": "6 O (1 at 1.86, 4 at 2.00 and 1 at 2.13 Å) [TaO₆ octahedron, uneven bonds, angles 85 to 95°]", "O1": "2 Ta at 2.13 Å (180° apart) and 4 Pb at 2.81 Å", "O2": "1 Ta at 1.86 Å and 5 Tl (4 at 2.86 and 1 at 3.09 Å)", "O3": "2 Ta at 2.00 Å (170° apart), 2 Pb at 2.79 Å and 2 Tl at 3.25 Å"}, "shortest_distances_of_other_pairs_Å": {"Pb–Ta": 3.53, "Tl–Ta": 3.69, "Tl–Tl": 3.8, "Pb–Pb": 3.98, "Ta–Ta": 3.98}, "lowest_mixture_of_other_formulas": [{"formula": "TlTaO3", "space_group": "C2/c", "share_of_atoms": 0.461, "formation_energy_eV_per_atom": -2.48, "structure_is_from": "the Materials Project"}, {"formula": "Pb14Ta10O39", "space_group": "Amm2", "share_of_atoms": 0.375, "formation_energy_eV_per_atom": -2.374, "structure_is_by_analogy": true}, {"formula": "Tl5TaO5", "space_group": "Cmc2_1", "share_of_atoms": 0.164, "formation_energy_eV_per_atom": -1.509, "structure_is_by_analogy": true}], "energy_above_that_mixture_meV_per_atom": 20}, "notes_on_the_results": {"notes": ["Through its 9 O, Tl shares faces with 4 Tl, 1 Pb and 4 Ta, edges with 4 Tl, and corners with 4 Tl, 4 Pb and 1 Ta. Through its 12 O, Pb shares faces with 2 Tl, 4 Pb and 8 Ta, and corners with 8 Tl and 4 Pb. Through its 6 O, Ta shares faces with 4 Tl and 4 Pb, and corners with 1 Tl and 5 Ta (Ta–O–Ta 170 to 180°).", "No moments survive from a start with parallel spins.", "The band gap is indirect, from the zone-boundary point k = (0.5, 0, 0.5) to Γ. The least direct gap lies at the zone-boundary point k = (0, 0, 1). Here k is in the reciprocal axes of the conventional cell."]}, "run_times": {"relaxation_and_ground_state": ["The learned potential PET-MAD, first guess at the structure, which DFT may not use (12 atoms): 8 s on 4 vCPUs (AMD EPYC).", "r²SCAN single point, 2 runs (12 atoms, 49 k-points): 6 s and 11 s (spin-polarised) on 4 vCPUs (Intel Xeon).", "r²SCAN relaxation (12 atoms, 49 k-points, 7 steps): 14 s on 4 vCPUs (Intel Xeon).", "r²SCAN relaxation (12 atoms, 200 k-points, 2 steps): 7 s on 16 vCPUs (Intel Xeon).", "r²SCAN single point with band energies, 3 runs (12 atoms, 49 k-points): from 7 s (bands at 12 k-points) to 12 s (bands at 34 k-points) on 4 vCPUs (Intel Xeon), summing to 31 s.", "r²SCAN+SOC single point with band energies (12 atoms, 49 k-points, bands at 9 k-points): 6 s on 16 vCPUs (Intel Xeon).", "Together these used 8.1 vCPU-minutes."]}}